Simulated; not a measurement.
{"formula": "Ni3Si", "space_group": "P6_3/mmc", "property": "orbital make-up of the electronic states", "method": {"name": "r²SCAN, with Löwdin's projections of the states", "program": "our DFT code", "known_error": "In our tests on 61 crystals, our DFT code and VASP agreed within 0.05 eV on a centre and 1 point on a share nine times in ten, but another choice of orbitals often changes a share by 10 to 60% of itself, and typically moves a centre by 0.1 eV, or by 0.3 for an early metal's d and 0.7 for a metal's p."}, "notes": ["Our DFT code projects the states on free atoms' orbitals, made orthogonal by Löwdin's method, and our own script averages over energy, so counts and shares are approximate.", "A shell's centre is the mean energy of the middle 80% of its filled states, over all its element's atoms, and its marks are the means around their 10% and 90% points. Its count includes its share of the bonds, so a formally empty shell has one too.", "Energies are from the Fermi level, and states are counted down to −12 eV, or −17 for Si 3p. A shell may have gaps between its marks, so its centre is a mean and needn't be a level. Weight in a distant band can pull a mark far out, and the centre too.", "Densities of states are of both spins, and are converged to about 5%, except beside narrow peaks and in dips. Those at the Fermi level are averaged over about 0.1 eV, so beside a steep edge they take in its tail.", "The rest of the states lies in shells that aren't named, such as most elements' outer s, or in no orbital, as between the atoms. Most metals' empty p shells aren't projected on, so their neighbours' counts and shares take in part of that weight."], "values": {"filled_shells": {"Ni 3d": {"electrons_per_atom": 8.9, "centre_eV": -2.17, "lower_mark_eV": -4.4, "upper_mark_eV": -0.6}, "Si 3p": {"electrons_per_atom": 3.1, "centre_eV": -5.1, "lower_mark_eV": -7.7, "upper_mark_eV": -2.2}}, "states_at_the_fermi_level_per_eV_per_atom": 0.49, "mean_states_per_eV_per_atom_in_ranges_from_the_fermi_level": {"−1.5 to 0 eV": 1.74, "−0.3 to 0 eV": 0.99, "0 to 0.3 eV": 0.4, "0 to 1.5 eV": 0.42}, "shares_at_the_fermi_level_percent": {"Ni 3d": 79, "Si 3p": 11, "the rest": 10}, "states_at_the_fermi_level_per_eV_per_atom_of_its_element": {"Ni 3d": 0.52, "Si 3p": 0.21}}, "structure": {"cell": {"a": 4.934, "c": 3.954}, "sites": [["Ni", "6h", 0.8319, 0.6638, 0.25], ["Si", "2c", "1/3", "2/3", 0.25]], "relaxed_in": "r²SCAN", "starting_structure": "a calculated one from the Alexandria database"}, "ground_state": {"method": "r²SCAN", "program": "our DFT code", "energy_above_hull_meV_per_atom": 31, "magnetic_order": "none"}, "notes_on_the_results": {"notes": ["Within 1.5 eV of the Fermi level the density of states, per eV and atom and averaged over about 0.1 eV, is highest (3.43) at −1.05 eV. It stays above half of that from −1.58 to −0.88 eV, which reaches beyond those 1.5 eV. Within 1.5 eV of the Fermi level it is lowest (0.34) at the upper end of that range.", "The remaining notes are on the crystal's structure and ground state.", "The crystal lies 31 meV per atom above another structure of this formula, one from the Materials Project in space group Pm-3m."]}, "run_times": {"this_property": ["Our DFT code, r²SCAN single point with density of states (8 atoms, 576 k-points, 3,825-point k-mesh for the density of states): 28 s on 4 vCPUs (AMD EPYC)."]}}